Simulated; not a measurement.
{"title": "the first reaction of Cl₂ near the Si–Si dimer bond of (*O)(*Si)(*SiCl)SiCl, on Si(100)-(2×1), with one Cl on each dimer atom", "sort": "an etchant's first reaction at a bond", "process": "chemical etching, by neutral molecules or atoms in a vacuum, with no ions, light or solvent", "equation": "the surface + Cl₂(g) → Cl (on its neighbour Si52) + Cl (on the site's own Si49), with the surface's Si49–Si52 (the named bond) parted", "notation": "A star marks an atom that is bound to the rest of the solid, a dot a dangling bond, and (g) one molecule or atom in the gas.", "surface": "Si(100)-(2×1), with one Cl on each dimer atom. An O atom was put into one of the reacting atom's bonds to the solid.", "molecules": ["Cl₂, chlorine"], "method": {"slab": "The slab was cut from the bulk crystal, with 7 atomic layers and an H-capped back. The lowest 2 layers and their H are held. For this record DFT relaxed all but the 32 held atoms of the slab's 81 (Si₅₆H₁₆OCl₈), in a periodic cell of 10.87 by 10.87 Å at 90° (1.18 nm²) that is 27.5 Å high. The cell's sides and the held atoms' places were set beforehand, with our DFT code, another plane-wave PAW code.", "dft": "Plane-wave PAW DFT in VASP 6.6.1, with a cutoff of 500 eV, a 2×2 mesh of k-points shifted from Γ by 0.5 and 0.5 of a step, Gaussian smearing of 0.01 eV and a dipole correction. Each gas is one molecule in a box, at the same cutoff. The PAW datasets are VASP's Cl_h, H_GW, O_GW_new and Si, whose projectors are applied in real space on slabs. Structures were converged on r²SCAN+rVV10's own forces, to 0.03 eV/Å unless a doubt says otherwise, by our optimiser, in which a learned potential only chooses the next point. Each energy is then a single point from a fresh start, with its total moment held at a whole number. Where a closed shell on a slab had orbitals that polarise easily, or a narrow gap, a start with opposed moments was tried too, and a triplet if that won, if the gap was narrow or, in r²SCAN+rVV10, if one atom had filled and empty levels close together. A molecule with a small gap was tried at other total moments. Other methods began from r²SCAN+rVV10's moments, and on a slab kept an open shell's total. The lowest state is given, and that search can miss a lower one. The values in HSE06-D3(BJ), rev-vdW-DF2 and RPBE are such single points on r²SCAN+rVV10's structures, and not those methods' own minima or saddles. RPBE has no dispersion term, so can put a state that dispersion binds, as it does a large adsorbed molecule, far too high. Short launches in RPBE start each run, seed its spins, and print the charges of r²SCAN+rVV10's orbitals, which they then hold still. Their energies and forces, of which VASP can warn, aren't used. HSE06's exact exchange is on VASP's coarser grid (PRECFOCK = Fast), which by an estimate puts about 1% of such cases off by 0.02 to 0.05 eV, or over 10% of a small value.", "search": "Paths were searched with the potential PET-MAD (PET-MAD-S 1.6, learned from r²SCAN without spin), with D3(BJ) added. From 3 choices of reacting atoms it relaxed 109 poses with the bonds half made, tried to climb from 19 of them to saddles, and drove the bonds from 10 other starts, and found 11 paths, repeats included. The choices were of these sorts: end on; side on. 3 of the lowest paths were then tried in DFT. The record gives one that runs downhill from the gas if there is one, and otherwise the lowest, preferring those without side reactions. Each saddle has a negative curvature in DFT, and was followed down on both sides. A lower path, or another reaction altogether, may exist. Any barrier between the gas and the path's start wasn't searched for in DFT. Beside those counts, a second search from 32 new starts, with another learned potential, offered DFT no further path. Paths that begin after some other reaction were refused.", "clusters": "A value “on a cluster” is the slab's in HSE06-D3(BJ), plus the named method's less HSE06-D3(BJ)'s on H10Cl4OSi6, which is cut from each structure around the reacting atoms, with H on its 10 cut bonds. A gas is its own cluster. Those runs are PySCF's, all-electron and scalar-relativistic (X2C), with density fitting and no counterpoise correction. The functionals are in x2c-TZVPPall with added diffuse functions, and the VV10 and rVV10 terms are evaluated on densities that were converged without them. Whatever the cluster leaves out, such as most of a molecule's binding by dispersion, stays the hybrid's. As a test of the cut, the change from r²SCAN+rVV10 to HSE06-D3(BJ) in the barrier differs by 0.01 eV between cluster and slab, or 2% of that value. In six steps of deposition, ωB97M-V's values on a cluster lay a mean 0.07 eV (6%) from its values on the whole slab in our DFT code, mostly binding more, and 0.19 eV (25%) for one adsorption.", "zero_point_terms": "They are harmonic, from the vibrations of 7 atoms at and around the reacting bonds, with all the others held. DFT's are from central differences of 0.03 Å, which soften the turning of an X–H, so that a free H₂'s or HF's reads up to about 200i cm⁻¹. "}, "known_errors": ["Where 17 saddles from the same search were set against experiments, mostly for small molecules on silicon and metals, r²SCAN+rVV10's energy from the gas was off by 0.38 eV on average (70% of their mean size), and too low in 16. Against seven measured activation energies of eliminations from silanes, halodisilanes and germanes in the gas, r²SCAN+rVV10 with zero-point terms was off by 0.18 eV on average (8%), and missed our mark on the changes between like reactions (0.28 eV off, or about 100% of their mean size). On those molecules ωB97M-V (7%) and CCSD(T) (5%) met our marks. The highest step of one atom's removal didn't predict the measured activation energies of eight whole etches of Si and SiO₂, and missed our mark. Three of those, all by halogens or their atoms, had a stage for which no path to a stable product was found, and the other five were off by 0.8 eV on average (about 80%). These checks, and any counts of repeated searches, are from calculations in our DFT code, another code. The quickest 26 of 28 steps that were searched afresh in both codes had the same sort of outcome, though in one a search found only a part of the path. Their r²SCAN+rVV10 barriers and other energies differed by a mean 0.018 eV (under 2%), and by at most 0.05 eV but for two reaction energies (0.13 and 0.28 eV), whose searches probably found different products. The other 2 weren't compared.", "In a random 44 steps with a whole barrier, a harder search from another seed moved that by a mean 0.04 eV (3%), and lowered no highest saddle by over 0.05 eV, but in two it found only a barrier 0.3 or 0.5 eV (5 or 48%) higher. Of eight with a partial or stray path, it lowered one by 1.05 eV (75% of those barriers' mean). Of 11 with no barrier, it gave a saddle in one. ", "Energies are electronic ones, extrapolated to no smearing, with no zero-point, thermal or entropy terms and no spin–orbit coupling. They hold for this slab and coverage, and the slab's size wasn't varied for this case.", "Only this bond was searched, so the etchant may react more easily at another. "], "doubts": ["Some of these results are doubtful; see the notes after them."], "reacting_bonds": {"mechanism_searched": "A search for the cleavage of just this bond found no path from the whole etchant and surface. So this one asked only for one Cl–Cl bond's parting beside it, and the equation tells what followed. A further try then did find a path for that cleavage, which has a record of its own.", "how_the_search_began": "end on", "bonds_to_break": ["Cl82–Cl83"], "pairs_that_the_search_drew_together": ["Si49–Cl82"]}, "outcome": "One saddle was found on the path.", "values": [{"quantity": "barrier", "definition": "The energy of the saddle less that of the path's start.", "eV": {"r²SCAN+rVV10": 0.58, "HSE06-D3(BJ)": 0.77, "rev-vdW-DF2": 0.46, "RPBE": 1.06, "ωB97M-V on a cluster": 1.02}, "agreement": "The slab's 3 methods with dispersion span 0.31 eV, or 53% of r²SCAN+rVV10's value.", "zero_point_term_to_add_eV": {"r²SCAN+rVV10": -0.02}}, {"quantity": "saddle's energy from the gas", "definition": "The energy of the saddle less that of the reactants apart. It's negative where the saddle lies below the gas's level.", "eV": {"r²SCAN+rVV10": 0.37, "HSE06-D3(BJ)": 0.56, "rev-vdW-DF2": 0.25, "RPBE": 1.18, "ωB97M-V on a cluster": 0.83}, "agreement": "The slab's 3 methods with dispersion agree on the sign, and span 0.31 eV, or 84% of r²SCAN+rVV10's value. RPBE, without dispersion, has the same sign as r²SCAN+rVV10.", "zero_point_term_to_add_eV": {"r²SCAN+rVV10": 0.0}}, {"quantity": "reverse barrier", "definition": "The energy of the saddle less that of the path's end.", "eV": {"r²SCAN+rVV10": 2.74, "HSE06-D3(BJ)": 2.84, "rev-vdW-DF2": 2.45, "RPBE": 1.96, "ωB97M-V on a cluster": 3.3}, "agreement": "The slab's 3 methods with dispersion span 0.39 eV, or 14% of r²SCAN+rVV10's value.", "zero_point_term_to_add_eV": {"r²SCAN+rVV10": -0.05}}, {"quantity": "largest rise", "definition": "Each method's own largest rise from one state to a later one, between the reactants and the products, among the states that it calculated. In r²SCAN+rVV10 it's from the path's start to the saddle.", "eV": {"r²SCAN+rVV10": 0.58, "HSE06-D3(BJ)": 0.77, "rev-vdW-DF2": 0.46, "RPBE": 1.18, "ωB97M-V on a cluster": 1.02}, "agreement": "The slab's 3 methods with dispersion span 0.31 eV, or 53% of r²SCAN+rVV10's value.", "zero_point_term_to_add_eV": {"r²SCAN+rVV10": -0.02}}, {"quantity": "adsorption energy", "definition": "The energy of the path's start less that of the reactants apart. It's negative where the gas binds, before it reacts. Only places near the reacting sites were searched.", "eV": {"r²SCAN+rVV10": -0.21, "HSE06-D3(BJ)": -0.21, "rev-vdW-DF2": -0.21, "RPBE": 0.12, "ωB97M-V on a cluster": -0.18}, "agreement": "The slab's 3 methods with dispersion agree on the sign, and span 0.00 eV, or 0% of r²SCAN+rVV10's value. RPBE, without dispersion, has the opposite sign to r²SCAN+rVV10.", "zero_point_term_to_add_eV": {"r²SCAN+rVV10": 0.01}}, {"quantity": "reaction energy", "definition": "The energy of the path's end less that of the reactants apart. It's negative where the step releases energy. The product is the minimum in which this path ends, and may not be the lowest.", "eV": {"r²SCAN+rVV10": -2.37, "HSE06-D3(BJ)": -2.28, "rev-vdW-DF2": -2.2, "RPBE": -0.78, "ωB97M-V on a cluster": -2.47}, "agreement": "The slab's 3 methods with dispersion agree on the sign, and span 0.17 eV, or 7% of r²SCAN+rVV10's value. RPBE, without dispersion, has the same sign as r²SCAN+rVV10.", "zero_point_term_to_add_eV": {"r²SCAN+rVV10": 0.05}}], "rate_constants": {"about": "log₁₀ of rates in s⁻¹ over one saddle at one site, by harmonic transition-state theory. Each takes its method's energies, and r²SCAN+rVV10's quantum vibrations of the atoms that the zero-point terms cover, with those under 50 cm⁻¹ raised to that. The spread is that of the methods with dispersion. It isn't the whole error, since tunnelling, other paths, anharmonic motion and the other atoms' entropy are left out. None is given where a barrier is too low for the theory, or from a molecule that the method binds by under 3kT. They haven't been checked against measurements, and aren't rates of growth or etching.", "tables": [{"of": "From the gas over the saddle. It's for a free site and an ideal gas at 1 Torr, and holds while adsorbed molecules mostly desorb again. None is given where they would mostly fill the site.", "rates": [{"celsius": 25, "log10_per_second": {"r²SCAN+rVV10": -4.4, "HSE06-D3(BJ)": -7.7, "rev-vdW-DF2": -2.5, "RPBE": -18.1, "ωB97M-V on a cluster": -12.3}, "spread_in_decades": 9.8}, {"celsius": 250, "log10_per_second": {"r²SCAN+rVV10": -1.5, "HSE06-D3(BJ)": -3.3, "rev-vdW-DF2": -0.3, "RPBE": -9.3, "ωB97M-V on a cluster": -5.9}, "spread_in_decades": 5.6}, {"celsius": 600, "log10_per_second": {"r²SCAN+rVV10": 0.3, "HSE06-D3(BJ)": -0.9, "rev-vdW-DF2": 0.9, "RPBE": -4.4, "ωB97M-V on a cluster": -2.4}, "spread_in_decades": 3.3}]}, {"of": "From the path's start over the saddle. The molecule can desorb instead, so this doesn't rank gases by how readily they react.", "rates": [{"celsius": 25, "log10_per_second": {"r²SCAN+rVV10": 2.2, "HSE06-D3(BJ)": -1.1, "rev-vdW-DF2": 4.2, "RPBE": null, "ωB97M-V on a cluster": -5.2}, "spread_in_decades": 9.4}, {"celsius": 250, "log10_per_second": {"r²SCAN+rVV10": 6.3, "HSE06-D3(BJ)": 4.4, "rev-vdW-DF2": 7.4, "RPBE": null, "ωB97M-V on a cluster": 2.1}, "spread_in_decades": 5.3}]}, {"of": "Backwards from the path's end over the saddle.", "rates": [{"celsius": 25, "log10_per_second": {"r²SCAN+rVV10": -32.4, "HSE06-D3(BJ)": -34.1, "rev-vdW-DF2": -27.6, "RPBE": -19.3, "ωB97M-V on a cluster": -41.9}, "spread_in_decades": 14.3}, {"celsius": 250, "log10_per_second": {"r²SCAN+rVV10": -12.6, "HSE06-D3(BJ)": -13.6, "rev-vdW-DF2": -9.9, "RPBE": -5.1, "ωB97M-V on a cluster": -18.0}, "spread_in_decades": 8.1}, {"celsius": 600, "log10_per_second": {"r²SCAN+rVV10": -2.1, "HSE06-D3(BJ)": -2.6, "rev-vdW-DF2": -0.4, "RPBE": 2.4, "ωB97M-V on a cluster": -5.3}, "spread_in_decades": 4.9}]}]}, "states": {"about": "All of these are r²SCAN+rVV10's, unless a key names another method. An atom's number is its place in the cell, and a bonded neighbour is any atom within about 1.3 times the sum of the covalent radii, which at a saddle can be a mere contact. Energies count from the surface before the step, with any arriving gas far away. An imaginary wavenumber is from DFT's curvature along a direction that the optimiser's model gave, so its size is roughly a lower limit. A slab's gap and edges are those of the whole thin slab at its k-points, surface states and underside included, so they aren't the material's own. Those points omit Γ, so they can overstate even the slab's gap, and serve only to compare states. Where a molecule has no bound empty level, its LUMO is a state of its box. The dipole is the whole cell's, and is positive where its positive end is on top. Bader's charges are left out where their basins were doubtful, and on a slab with covalent bonds between like atoms, where their signs can mislead. Hirshfeld's are on another scale, and are usually several times smaller. ", "in_order": [{"state": "the surface before the step", "is": "a minimum", "bonded_neighbours_Å": {"Si49": "O81 1.63, Cl73 2.04, Si41 2.35, Si52 2.41"}, "hirshfeld_charges_e": {"Si49": 0.24}, "gap_eV": {"r²SCAN+rVV10": 1.71, "HSE06-D3(BJ)": 2.16}, "band_edges_from_the_vacuum_eV": {"r²SCAN+rVV10": {"highest_filled": -6.27, "lowest_empty": -4.56}, "HSE06-D3(BJ)": {"highest_filled": -6.61, "lowest_empty": -4.45}}, "dipole_e_Å": -0.66}, {"state": "the arriving gas", "is": "a molecule of Cl₂", "lengths_Å": {"Cl82–Cl83": 1.99}, "bonded_neighbours_Å": {"Cl82": "Cl83 1.99", "Cl83": "Cl82 1.99"}, "hirshfeld_charges_e": {"Cl82": 0.0, "Cl83": 0.0}, "homo_lumo_gap_eV": {"r²SCAN+rVV10": 3.5, "HSE06-D3(BJ)": 4.8}}, {"state": "the path's start", "is": "a minimum", "energy_eV": -0.21, "lengths_Å": {"Cl82–Cl83": 2.0, "Si49–Cl82": 4.3}, "bonded_neighbours_Å": {"Si49": "O81 1.63, Cl73 2.05, Si41 2.35, Si52 2.41", "Cl82": "Cl83 2.00", "Cl83": "Cl82 2.00"}, "hirshfeld_charges_e": {"Si49": 0.24, "Cl82": -0.01, "Cl83": -0.01}, "gap_eV": {"r²SCAN+rVV10": 1.71, "HSE06-D3(BJ)": 2.16}, "dipole_e_Å": -0.71}, {"state": "the saddle", "is": "a saddle", "energy_eV": 0.37, "lengths_Å": {"Cl82–Cl83": 2.14, "Si49–Cl82": 2.7}, "bonded_neighbours_Å": {"Si49": "O81 1.62, Cl73 2.03, Cl82 2.70, Si41 2.38", "Cl82": "Cl83 2.14, Si52 2.64, Si49 2.70", "Cl83": "Cl82 2.14"}, "hirshfeld_charges_e": {"Si49": 0.26, "Cl82": 0.03, "Cl83": -0.09}, "gap_eV": {"r²SCAN+rVV10": 1.19, "HSE06-D3(BJ)": 1.71}, "dipole_e_Å": -0.77, "other_bonds_since_the_reactants": "Si52–Cl82 formed"}, {"state": "the path's end", "is": "a minimum", "energy_eV": -2.37, "lengths_Å": {"Cl82–Cl83": 2.91, "Si49–Cl82": 2.91}, "bonded_neighbours_Å": {"Si49": "O81 1.63, Cl83 2.06, Cl73 2.10, Si41 2.37", "Cl82": "Si52 2.05", "Cl83": "Si49 2.06"}, "hirshfeld_charges_e": {"Si49": 0.31, "Cl82": -0.04, "Cl83": -0.09}, "gap_eV": {"r²SCAN+rVV10": 1.67, "HSE06-D3(BJ)": 2.12}, "dipole_e_Å": -0.63, "other_bonds_since_the_reactants": "Si49–Cl83 and Si52–Cl82 formed, and Si49–Si52 parted"}]}, "structures": {"about": "Positions in Å of the reacting groups and the atoms that hold them, with the vacuum along +z. The minima and saddles are r²SCAN+rVV10's. The slab is periodic in its plane, so two bonded atoms may be printed a cell apart.", "the path's start": "Si41 4.23 6.77 13.77; Si49 3.56 5.07 15.25; Si52 5.03 3.18 14.98; Cl73 3.63 5.60 17.23; O81 1.99 4.77 14.91; Cl82 2.83 3.19 19.04; Cl83 2.21 1.67 20.18", "the saddle": "Si41 4.25 6.76 13.78; Si49 3.48 5.18 15.39; Si52 5.10 3.12 15.06; Cl73 3.33 6.23 17.13; O81 1.98 4.84 14.88; Cl82 3.37 3.07 17.06; Cl83 2.59 2.46 18.96", "the path's end": "Si41 4.26 6.77 13.85; Si49 2.82 6.17 15.64; Si52 5.43 2.68 14.87; Cl73 2.64 8.22 16.02; O81 1.67 5.30 14.90; Cl82 4.27 3.70 16.21; Cl83 2.68 5.68 17.64"}, "notes_on_the_results": {"doubts": ["By the path's end, Si49–Si52 parted too. The search didn't ask for that, and the energies include it."]}, "run_times": ["relaxations with the learned potential PET-MAD and D3(BJ) (81 atoms): 84 s on 8 vCPUs (AMD EPYC).", "search for the step's paths with the learned potential PET-MAD and D3(BJ), 2 runs (83 atoms): 1,786 to 3,584 s each on 16 vCPUs (AMD EPYC).", "starts for a second search with the learned potential PET-MAD and D3(BJ), 2 runs (83 atoms): 146 to 198 s each on 8 vCPUs (AMD EPYC, Intel Xeon).", "searches for saddles and their ends with a learned potential, and not DFT, 2 runs (83 atoms): 200 to 429 s each on one shared H100.", "search for the lowest product with the learned potential PET-MAD and D3(BJ) (83 atoms): 274 s on 16 vCPUs (AMD EPYC).", "single points of a molecule or a capped cluster in HSE06-D3(BJ), ωB97M-V, r²SCAN+rVV10, in a triple-zeta basis, in PySCF, 2 runs (2 to 19 atoms): 11 to 188 s each on 8 vCPUs (AMD EPYC, Intel Xeon).", "single points of a molecule or a capped cluster in HSE06-D3(BJ), ωB97M-V, r²SCAN+rVV10, in a triple-zeta basis, in PySCF, 6 runs (21 atoms): 137 to 252 s each on 16 vCPUs (AMD EPYC, Intel Xeon).", "search for open lines to the bond with the learned potential PET-MAD and D3(BJ) (83 atoms): 497 s on 16 vCPUs (AMD EPYC).", "first guesses at the step's saddles with the learned potential PET-MAD and D3(BJ) (83 atoms): 134 s on 16 vCPUs (Intel Xeon).", "relaxations with a learned potential, and not DFT (83 atoms): 53 s on one shared H100.", "checks of the proposed structures with the learned potential PET-MAD and D3(BJ) (83 atoms): 12 s on 8 vCPUs (Intel Xeon).", "search for an intact product with the learned potential PET-MAD and D3(BJ) (83 atoms): 316 s on 16 vCPUs (AMD EPYC)."]}